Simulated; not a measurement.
{"subject": "Diffusion of one Ge adatom on monolayer WS₂", "series": ["Adatoms on monolayer WS₂, in which the adatom changes", "Ge adatoms on free-standing monolayers, in which the monolayer changes"], "substrate": "The cell has W₁₆S₃₂ and one adatom, in 12.68 × 12.68 Å at 60°, and is 18.6 Å high. The sheet is free-standing, with no atom held, and its unstrained r²SCAN+rVV10 lattice constant is 3.170 Å. The clean slab was relaxed in each semilocal method, also from one random shake, which found nothing lower by over 0.02 eV.", "method": {"r²SCAN+rVV10": "Plane-wave PAW in the DFT code, with a cutoff of 450 eV (the middle of a smooth one), 2 × 2 k-points centred on Γ, Gaussian smearing of 0.01 eV extrapolated to zero, and a dipole correction. Spin is collinear, with a free moment. Each site and saddle is converged to 0.03 eV/Å on DFT's own forces, and each saddle's DFT curvature along its path is negative or nearly zero, unless a doubt says otherwise. Forces had an SCF tolerance of 1e-6 eV an atom, which is looser than the default. Each energy had the default, and the program's search for lower electronic states.", "rev-vdW-DF2": "Converged in the same way at its own lattice constant (+0.1%), with a cutoff of 420 eV. Its points began at r²SCAN+rVV10's, and it had no search of its own for other sites or paths.", "PBEsol": "Converged in the same way at its own lattice constant (-0.8%), with a cutoff of 420 eV. r²SCAN+rVV10's points didn't give its barriers, so it had a search of its own, from those paths.", "HSE06+D3(BJ)": "Single points on r²SCAN+rVV10's structures, at 420 eV, with the search for lower electronic states. D3 has its published weights, under which its coefficients can jump along a path, so the barriers are HSE06's without it. Only each route's highest saddle was repeated.", "search": "The learned potential PET-MAD-S v1.6.0, corrected to this case's 27 r²SCAN+rVV10 points, proposed the structures. From 6 unlike places it found 1 site and traced 1 path between sites. Exchange with the surface's atoms isn't covered. Every energy here is DFT's, but which sites a saddle joins, and the stability of each point in other directions, rest on that corrected potential.", "left_out": "The energies have no zero-point or thermal part, and no spin–orbit coupling. The cell is neutral, and the surface has no defects but those named."}, "known_errors": ["Against 87 measured barriers on flat faces, mostly of metals, r²SCAN+rVV10's median error is 26% (0.08 eV), more often too high than too low, which misses our mark of 20%. Between cases that share an adatom or a substrate and differ by over 0.1 eV, it has the right order in 169 of 186 pairs, with a mean error of 47% of the mean difference. The measurements have errors too, and those of different laboratories sometimes differ severalfold. Only 9 of them aren't on metals (Ge(001), Si(001), TiO2(110), graphene), and there the median error is 31% (0.09 eV), or 26% in PBEsol.", "Against 26 measured adsorption energies of metal atoms, nearly all on metals, r²SCAN+rVV10's median error is 26% (0.53 eV; always guessing the measured median gives 15%), and it binds too strongly in 21. That misses our mark of 10%.", "A harder search from other starts, begun on another potential, was made for 10 random cases of this sort. It changed 1 of 8 barriers by over 0.03 eV (+0.03 eV), and 1 more had a value in only one of the searches. Rearranged structures are only met by chance, and it met one over 0.1 eV below the usual search's lowest in none of those cases. In one its lowest site was 0.4 eV (15%) higher.", "In 5 random cases on sheets, a wider cell changed barriers by a mean of 0.01 eV (2% of their mean size) and at most 0.02 eV, and adsorption energies by a mean of 0.03 eV (1% of their mean size) and at most 0.08 eV. In 1 case the larger cell gave no barrier."], "meanings": "An adsorption energy is from the clean slab and the free atom, and is negative where the atom binds. A barrier for hopping is the highest saddle on the lowest route that was found from the adatom's lowest site to a copy of it, less that site's energy. A structure counts as rearranged, and not as a site, if an atom of the slab has left its place, or if the adatom lies over 2 Å below where it would touch the slab from above (by covalent radii).", "energies_eV": {"barrier for hopping, in the easiest direction": {"r²SCAN+rVV10": 0.429, "rev-vdW-DF2": 0.337, "HSE06": 0.423}, "adsorption energy": {"r²SCAN+rVV10": -1.164, "rev-vdW-DF2": -1.166, "PBEsol": -1.22, "HSE06+D3(BJ)": -1.278}}, "not_found": ["PBEsol has no barrier for hopping in the easiest direction, as it didn't converge on a saddle at the top of the path."], "agreement_between_methods": ["The barrier for hopping spans 0.092 eV among these 3 methods, or 23% of their mean size.", "The adsorption energy spans 0.114 eV among these 4 methods, or 9% of their mean size.", "They agree on the sign of each energy that more than one of them gives."], "rates_per_second": {"about": "At 25, 100, 250 and 400 °C, for crossing one copy of that saddle from the site that its barrier counts from, by transition-state theory with no tunnelling or recrossing. Every method takes r²SCAN+rVV10's prefactors, which treat the adatom alone, on a held slab, as a quantum harmonic oscillator. The prefactors haven't been checked against measurements, and an error of 0.1 eV in a barrier changes a rate 49-fold at 25 °C and 5.6-fold at 400 °C.", "hopping, in the easiest direction": {"prefactor": "8.2e11, 8.2e11, 8.1e11, 8.1e11 (from vibrations of 1.0, 1.0 and 4.6 THz at the site, and 1.7 and 3.6 THz across the saddle)", "r²SCAN+rVV10": "4.6e4, 1.3e6, 6.0e7, 5.0e8", "rev-vdW-DF2": "1.6e6, 2.3e7, 4.6e8, 2.4e9", "HSE06": "5.8e4, 1.6e6, 6.8e7, 5.5e8", "fastest_over_slowest": "36, 17, 7.7, 4.9"}}, "routes_in_r²SCAN+rVV10": {"barrier for hopping, in the easiest direction": "Routes of this height span the whole plane. On the corrected potential one of them has 1 move, of 3.2 Å, and advances by (3.2, 0.0) Å."}, "sites_and_saddles_in_r²SCAN+rVV10": {"lowest site": {"place": "the site above S", "nearest_neighbours_A": "1 S at 2.32", "height_over_the_clean_slab's_outermost_atom_A": 2.31, "most_displaced_atom_of_the_slab": "W, by 0.02 Å", "adatom's_Bader_charge_e": 0.24, "adatom's_Hirshfeld_moment_muB": 1.36, "cell's_moment_muB": 2.0, "highest_filled_and_lowest_empty_level_at_the_sampled_k_points_from_the_vacuum_eV": {"r²SCAN+rVV10": [-4.88, -3.79], "HSE06+D3(BJ)": [-4.99, -3.54]}, "atoms_around_the_adatom_A": "Ge 0.00 0.00 0.00; S 0.00 0.00 -2.32; S -1.58 2.74 -2.31; S 1.58 2.74 -2.31; S -3.17 0.00 -2.31; S 3.17 0.00 -2.31; S -1.59 -2.75 -2.31; S 1.59 -2.75 -2.31"}, "saddle of the hop": {"energy_over_the_lowest_site_eV": 0.429, "place": "0.9 Å from a hexagon's centre", "nearest_neighbours_A": "2 S at 2.54, 1 S at 3.38, 1 S at 3.48, 1 W at 3.76", "height_over_the_clean_slab's_outermost_atom_A": 2.05, "most_displaced_atom_of_the_slab": "S, by 0.05 Å", "adatom's_Bader_charge_e": 0.4, "adatom's_Hirshfeld_moment_muB": 1.06, "cell's_moment_muB": 2.0, "highest_filled_and_lowest_empty_level_at_the_sampled_k_points_from_the_vacuum_eV": {"r²SCAN+rVV10": [-4.25, -3.81], "HSE06+D3(BJ)": [-4.29, -3.56]}, "adatom's_rough_share_of_the_motion_along_the_path": 0.93, "atoms_around_the_adatom_A": "Ge 0.00 0.00 0.00; S 0.73 1.36 -2.02; S -0.82 -1.31 -2.02; S 2.33 -1.35 -2.05; S -2.44 1.41 -2.06; W -0.86 0.50 -3.63"}}, "in_the_other_searches": {"PBEsol": {"lowest site": {"place": "the site above S", "nearest_neighbours_A": "1 S at 2.31", "size_of_the_adatom's_moment_muB": 1.3}}}, "clean_surface": {"band_edges_on_a_Γ_centred_3x3_mesh_from_the_vacuum_eV": {"r²SCAN+rVV10": [-5.95, -3.98], "HSE06+D3(BJ)": [-6.12, -3.79]}, "the_same_at_the_k_points_of_the_adatom's_runs,_which_can_miss_the_edges": {"r²SCAN+rVV10": [-5.98, -3.7], "HSE06+D3(BJ)": [-6.19, -3.47]}}, "free_atom": {"moment_muB": {"r²SCAN+rVV10": 2.0, "rev-vdW-DF2": 2.0, "PBEsol": 2.0, "HSE06+D3(BJ)": 2.0}}, "run_times": ["r²SCAN+rVV10 scan of a sheet's lattice constant in the DFT code (3 atoms): 13 s on 8 vCPUs (AMD EPYC).", "r²SCAN+rVV10 relaxation of a clean slab (48 atoms): 66 s on 16 vCPUs (AMD EPYC).", "search for sites and paths on the learned potential PET-MAD-S v1.6.0 (49 atoms): 232 s on 8 vCPUs (AMD EPYC).", "r²SCAN+rVV10 single points that steer the search in the DFT code, 6 runs (49 atoms): 14 to 17 s each on one H100.", "search for sites and paths on the learned potential PET-MAD-S v1.6.0, corrected to the DFT points so far, 7 runs (49 atoms): 135 to 329 s each on 8 vCPUs (AMD EPYC, Intel Xeon).", "r²SCAN+rVV10 points that settle a minimum, and its search for lower states, in the DFT code (49 atoms): 43 s on one H100.", "r²SCAN+rVV10 points that settle a saddle, and its search for lower states, in the DFT code (49 atoms): 118 s on one H100.", "r²SCAN+rVV10 single point of a clean slab, with the search for lower states, in the DFT code (48 atoms): 67 s on 16 vCPUs (AMD EPYC).", "r²SCAN+rVV10 states of a free atom in the DFT code (1 atoms): 199 s on 8 vCPUs (Intel Xeon).", "r²SCAN+rVV10 single point of a clean slab, for its band edges, in the DFT code (48 atoms): 16 s on 32 vCPUs (Intel Xeon).", "r²SCAN+rVV10 single points for the adatom's vibrations in the DFT code, 2 runs (49 atoms): 19 to 22 s each on one H100.", "rev-vdW-DF2 scan of a sheet's lattice constant in the DFT code (3 atoms): 23 s on 8 vCPUs (AMD EPYC).", "rev-vdW-DF2 relaxation of a clean slab, 2 runs (48 atoms): 11 to 73 s each on 16 vCPUs (AMD EPYC, Intel Xeon 6975P-C).", "rev-vdW-DF2 single point of a clean slab, with the search for lower states, in the DFT code (48 atoms): 62 s on 16 vCPUs (Intel Xeon).", "rev-vdW-DF2 states of a free atom in the DFT code (1 atoms): 137 s on 8 vCPUs (AMD EPYC 9755).", "rev-vdW-DF2 points that settle a minimum, and its search for lower states, in the DFT code (49 atoms): 32 s on one H100.", "rev-vdW-DF2 points that settle a saddle, and its search for lower states, in the DFT code (49 atoms): 113 s on one H100.", "PBEsol scan of a sheet's lattice constant in the DFT code (3 atoms): 12 s on 8 vCPUs (AMD EPYC).", "PBEsol relaxation of a clean slab, 2 runs (48 atoms): 9 to 92 s each on 16 vCPUs (AMD EPYC, Intel Xeon).", "PBEsol single point of a clean slab, with the search for lower states, in the DFT code (48 atoms): 34 s on 16 vCPUs (AMD EPYC).", "PBEsol states of a free atom in the DFT code (1 atoms): 44 s on 8 vCPUs (Intel Xeon).", "PBEsol points that settle a minimum, and its search for lower states, in the DFT code, 3 runs (49 atoms): 28 to 42 s each on one H100.", "PBEsol points that settle a saddle, and its search for lower states, in the DFT code, 3 runs (49 atoms): 141 to 216 s each on one H100.", "PBEsol single points that steer the search in the DFT code, 3 runs (49 atoms): 11 to 17 s each on one H100.", "HSE06+D3(BJ) single point of a clean slab, with the search for lower states, in the DFT code (48 atoms): 701 s on 32 vCPUs (AMD EPYC 9755).", "HSE06+D3(BJ) states of a free atom in the DFT code (1 atoms): 88 s on 8 vCPUs (AMD EPYC).", "HSE06+D3(BJ) single point of a clean slab, for its band edges, in the DFT code (48 atoms): 32 s on 32 vCPUs (Intel Xeon).", "HSE06+D3(BJ) single points, with the search for lower states, in the DFT code (49 atoms): 63 s on one H100."]}